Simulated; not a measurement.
{"formula": "SrCuMgF6", "space_group": "P-31c", "property": "lattice thermal conductivity", "of": {"temperature_K": 300}, "method": {"name": "harmonic phonons by finite displacements in r²SCAN", "program": "Our DFT code for the forces and phonopy 4.13 for the interpolation, with our own scripts for the force constants and sums", "known_error": "In our tests of r²SCAN, 11 of 136 crystals with a measured structure had an imaginary mode, and in 7 crystals whose lowest mode was at 20i to 73i cm⁻¹, VASP's lay within 9 cm⁻¹ of it."}, "notes": ["Its magnetic state has less symmetry than its space group, as has any distortion that comes with it, which can split modes, and where it makes two kinds of one named point, the softer is listed.", "The remaining notes are on the crystal's structure and ground state.", "r²SCAN can choose the wrong magnetic order, or give one to a crystal that really has none."], "caution": "Some of these results are doubtful; see the notes after them.", "structure": {"cell": {"a": 5.253, "c": 10.435}, "sites": [["Sr", "2b", 0, 0, 0], ["Cu", "2c", "1/3", "2/3", 0.25], ["Mg", "2d", "2/3", "1/3", 0.25], ["F", "12i", 0.0055, 0.3685, 0.6442]], "relaxed_in": "r²SCAN", "starting_structure": "a calculated one from the Alexandria database"}, "values": {"conductivity_W_per_m_K": null}, "ground_state": {"method": "r²SCAN", "program": "our DFT code", "energy_above_hull_meV_per_atom": 49, "magnetic_order": "ferromagnetic", "kind_of_order_is_decided_in_this_method": false}, "notes_on_the_results": {"notes": ["No conductivity was calculated, since the Boltzmann equation needs every phonon to be real.", "There are imaginary modes at 4 of the 6 wavevectors that were calculated. The lowest calculated mode is 80i cm⁻¹ at Γ. It has 94% of its kinetic energy on F. F moves furthest. So the crystal would distort at 0 K, unless zero-point motion prevents it. Heat can make such a structure stable, which harmonic phonons can't show.", "The remaining notes are on the crystal's structure and ground state.", "The magnetic order is undecided, since the lowest states are too close to rank with confidence.", "The gap depends on the order: in r²SCAN and on the same k-points, another state, with opposed spins and no net moment, has a gap that is 0.05 eV wider.", "A distortion to a lower symmetry strains the crystal by up to 2.4% and shifts atoms by up to 0.09 Å, which is averaged out in the structure that is given.", "Without a U, the gap in r²SCAN of a compound with moments on an open d shell can be several times too narrow."]}, "run_times": {"this_property": ["Our DFT code, r²SCAN single point, 134 runs (spin-polarised): from 14 s (18 atoms, 128 k-points) to 2.4 min (36 atoms, 64 k-points) on 16 vCPUs, summing to 2.7 h.", "Our DFT code, PBEsol+U single point, 4 runs (18 atoms, spin-polarised): from 8 s (24 k-points, light settings) to 18 s (48 k-points) on 4 vCPUs (Intel Xeon), summing to 50 s.", "Our DFT code, PBEsol+U search for the lowest filling of the orbitals, 2 runs (18 atoms, 12 k-points, spin-polarised, light settings): 8 s to 2.1 min each on 4 vCPUs (Intel Xeon).", "Our DFT code, PBEsol+U relaxation, 2 runs (18 atoms, spin-polarised): 9 s (48 k-points, 8 steps) and 24 s (144 k-points, 2 steps) on 16 vCPUs.", "Our DFT code, PBEsol+U single point with band energies, 2 runs (18 atoms, 144 k-points, spin-polarised): 31 s (bands at 98 k-points) and 33 s (bands at 27 k-points) on 16 vCPUs (Intel Xeon).", "Our DFT code, PBEsol+U DFPT permittivity and Born charges with their ground state (18 atoms, 48 k-points, further k-points of its own for the field's response, spin-polarised): 39 s on 16 vCPUs (Intel Xeon).", "phonopy, phonon spectrum and thermal properties from given force constants (18 atoms): 26 s on 4 vCPUs (Intel Xeon).", "phonopy, phonon density of states from given force constants (18 atoms): 12 s on 4 vCPUs (Intel Xeon).", "Together these used 45 vCPU-hours."]}}